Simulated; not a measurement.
{"formula": "Bi2TeI", "space_group": "R-3m", "property": "Seebeck coefficient against doping and temperature", "of": {"carriers": "holes"}, "method": {"name": "Boltzmann equation at a constant relaxation time, on r²SCAN's bands with spin–orbit coupling and without rVV10", "program": "The DFT code and BoltzTraP2 26.3.1", "known_error": "In our tests on six undoped semimetals at 300 K, it had the wrong sign in four, and missed the measured coefficients by 9 to 177 μV/K. In later tests with the DFT code on ScAs and WSi₂, whose bands overlap by over 1 eV, it had the right signs, and missed their small coefficients by up to 7 μV/K. In our tests on 18 doped crystals with gaps under 1 eV in r²SCAN, it missed 76 measured coefficients by 24 μV/K in the median, and nine in ten by under 100. Our checks add no k-points between the lines that a note describes, so a value can occasionally be off by several times what they show, above all where many bands cross near an edge, as in a supercell."}, "notes": ["Each mass is that of one parabolic band with as many holes and the same conductivity or Seebeck coefficient. Those are of the holes alone, and count the undoped crystal's own among them.", "While one sign of carrier conducts, the coefficient depends on how the relaxation time changes with energy, and not on its length. The second set of values has scattering in proportion to the density of states, which in doped crystals missed measurements by more, nearly always falling short, and sometimes had the wrong sign. Among undoped semimetals it had the measured sign in CoSi, NbP, NbAs, TaAs and ScAs, but on r²SCAN's bands not in Fe₂VAl.", "Doping only moves the Fermi level in the static crystal's bands, which is crude at 10²¹ per cm³. Phonon drag and polarons are left out, and whether the crystal can be so doped or so heated isn't calculated.", "The remaining notes are on the crystal's structure and ground state.", "Without spin–orbit coupling, the gap in r²SCAN+rVV10 of a compound of Pb, Bi or Po can be far wider than the real one, as it is in PbTe and Bi₂Te₃.", "With spin–orbit coupling a gap in r²SCAN+rVV10 is usually too narrow, so it needn't be nearer the real one than the gap without."], "caution": "Some of these results are doubtful; see the notes after them.", "structure": {"cell": {"a": 4.374, "c": 55.272}, "sites": [["Bi", "6c", 0, 0, 0.0585], ["Bi", "6c", 0, 0, 0.1818], ["Te", "6c", 0, 0, 0.3055], ["I", "6c", 0, 0, 0.4296]], "relaxed_in": "r²SCAN+rVV10", "starting_structure": "a calculated one from the Materials Project"}, "values": {"net_doping_per_cm3": [1e+18, 1e+19, 1e+20, 1e+21], "seebeck_coefficient_microvolt_per_K": {"300 K": [-7, 0, 56, 10], "600 K": [-5, -2, 20, 30], "900 K": [-3, -2, 11, 48]}, "seebeck_coefficient_with_scattering_by_density_of_states_microvolt_per_K": {"300 K": [-69, -66, -27, 21], "600 K": [-41, -41, -29, 40], "900 K": [-18, -17, -10, 49]}, "seebeck_coefficient_by_axis_microvolt_per_K": {"a": {"300 K": [-14, -7, 53, 11], "600 K": [-4, -2, 20, 32], "900 K": [1, 2, 15, 50]}, "c": {"300 K": [123, 122, 92, -46], "600 K": [-11, -7, 16, -54], "900 K": [-76, -75, -61, -53]}}, "conductivity_over_relaxation_time_1e18_per_ohm_m_s": {"300 K": [7.5, 7.4, 8.3, 23], "600 K": [12, 12, 12, 22], "900 K": [14, 14, 14, 23]}, "conductivity_over_relaxation_time_by_axis_1e18_per_ohm_m_s": {"a": {"300 K": [11, 11, 12, 34], "600 K": [17, 17, 17, 33], "900 K": [21, 20, 21, 33]}, "c": {"300 K": [1.1, 1.2, 1.9, 1.4], "600 K": [1.6, 1.6, 1.8, 1.5], "900 K": [2.3, 2.3, 2.2, 1.6]}}, "undoped_seebeck_coefficient_microvolt_per_K": {"300 K": -8, "600 K": -5, "900 K": -4}, "undoped_seebeck_coefficient_with_scattering_by_density_of_states_microvolt_per_K": {"300 K": -69, "600 K": -41, "900 K": -18}, "undoped_seebeck_coefficient_by_axis_microvolt_per_K": {"a": {"300 K": -15, "600 K": -5, "900 K": 0}, "c": {"300 K": 124, "600 K": -11, "900 K": -77}}, "undoped_conductivity_over_relaxation_time_1e18_per_ohm_m_s": {"300 K": 7.5, "600 K": 12, "900 K": 14}, "undoped_conductivity_over_relaxation_time_by_axis_1e18_per_ohm_m_s": {"a": {"300 K": 11, "600 K": 17, "900 K": 21}, "c": {"300 K": 1.1, "600 K": 1.6, "900 K": 2.3}}, "undoped_carriers_of_each_sign_per_cm3": {"300 K": 5.4e+19, "600 K": 1.2e+20, "900 K": 2e+20}, "fermi_level_below_the_valence_band_top_eV": {"300 K": [0.02, 0.02, 0.05, 0.22], "600 K": [0.0, 0.01, 0.03, 0.23], "900 K": [0.0, 0.0, 0.02, 0.23]}, "conductivity_mass_in_electron_masses": {"300 K": [0.5, 0.5, 0.55, 1.2], "600 K": [0.73, 0.74, 0.77, 1.3], "900 K": [0.91, 0.92, 0.94, 1.3]}, "seebeck_mass_in_electron_masses": {"300 K": [1.5, 1.5, 1.5, 0.33], "600 K": [1.2, 1.2, 1.1, 0.58], "900 K": [0.99, 0.99, 0.97, 0.71]}, "highest_power_factor_over_relaxation_time_1e10_W_per_m_K2_s": {"300 K": 5.4, "600 K": 4.2, "900 K": 5.2}, "doping_at_that_power_factor_per_cm3": {"300 K": 2e+20, "600 K": 5e+20, "900 K": 1e+21}, "seebeck_coefficient_at_that_power_factor_microvolt_per_K": {"300 K": 68, "600 K": 51, "900 K": 48}, "overlap_of_these_bands_eV": 0.03}, "ground_state": {"method": "r²SCAN+rVV10", "program": "dft", "energy_above_hull_meV_per_atom": 20, "magnetic_order": "none"}, "notes_on_the_results": {"notes": ["The undoped crystal's own electrons and holes change the coefficient by 10 μV/K or more up to 10²⁰ per cm³ at 300 K, up to 10²⁰ at 600 K and up to 10²¹ at 900 K, and the second set's often at heavier doping and lower temperature too. Those values, of which some even have their sign reversed, hang on the overlap, and on giving electrons and holes the same relaxation time. r²SCAN can close a real gap. HSE06 gives these bands no gap.", "The bands have an overlap of 0.03 eV, against a gap of 0.16 eV without spin–orbit coupling. A narrow gap or an overlap can change much with the method, and these results with it.", "The sums count the calculated bands' states within 1.2 eV of the band edges, with BoltzTraP2's limit on the Fermi function's argument (fd._FD_XMAX) set to 60. For the second set, our script finds the mean squared velocity at each energy in bins of 0.005 meV, on up to eight randomly shifted k-meshes.", "BoltzTraP2 interpolated the bands from 1,462 k-points that symmetry leaves distinct, and misses further points near the edges by about 1 meV. The crystal's lattice planes lie up to 18.4 Å apart, so each k-point near a band edge was put on a line of 16 across the zone, at right angles to those planes. As a check, the sums were repeated with lines of half as many, and with a Fourier series that is smoother from one line to the next, and on a coarser mesh of the interpolated bands, each time with other random shifts. That changes the given tables of Seebeck coefficients and conductivities by 3% or less, with a coefficient's size taken as at least 86 μV/K and at most 500.", "The undoped values hang on the overlap, and the coefficient above all on the assumption that electrons and holes have the same relaxation time.", "The values without an axis are for grains of all orientations side by side. It can conduct under 5% as well along c as it does at best, so the coefficient there is of little use, and a few carriers of the other sign can set it.", "The highest power factor is sought among the dopings of 10¹⁷ to 10²¹ per cm³ that give the coefficient the carriers' own sign, and leave the Fermi level within 0.5 eV of the overlap. At 900 K it is still rising at one of those limits. At 300, 600 and 900 K its coefficient is under 100 μV/K in size, so the carriers' own conduction of heat would leave a poor thermoelectric.", "The remaining notes are on the crystal's structure and ground state.", "Spin–orbit coupling takes the ground state's density of states at the Fermi level from 0.00 to 0.11 per eV per atom."]}, "run_times": {"this_property": ["r²SCAN single point, 2 runs (8 atoms): 9 s (169 k-points) and 11 s (49 k-points) on 4 vCPUs (AMD EPYC).", "r²SCAN single point with band energies, 3 runs (8 atoms, 100 k-points): from 10 s (bands at 17 k-points) to 32 s (bands at 56 k-points) on 4 vCPUs (AMD EPYC), summing to 53 s.", "r²SCAN+SOC single point with band energies, 4 runs (8 atoms, 100 k-points): from 17 s (bands at 21 k-points) to 46 s (bands at 134 k-points) on 16 vCPUs (AMD EPYC), summing to 2.3 min.", "r²SCAN+SOC single point with band energies, 5 runs (8 atoms, 100 k-points): from 76 s to 4.1 min (both of those: bands at 233 k-points) on 16 vCPUs (Intel Xeon), summing to 12 min.", "BoltzTraP2, band interpolation and Boltzmann transport, 4 runs (8 atoms, 7 bands): from 29 s (738 irreducible k-points) to 58 s (1,462 irreducible k-points) on 4 vCPUs (AMD EPYC), summing to 2.7 min.", "Together these used 4.2 vCPU-hours."]}}